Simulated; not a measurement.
{"material": "amorphous La₂Si₂O₇", "defect": "V in place of La", "method": "These results are calculated by density functional theory, in the hybrid HSE06 unless a key names another functional. The film is modelled by 6 periodic cells, with no surface, which were chosen from 8 for a low energy, a wide gap and few dangling bonds. First the learned potential PET-MAD-S 1.6 quenched them from the melt at about 70 K/ps, with springs to keep hot anions from pairing. r²SCAN then aged each by keeping whichever of over 100 local disturbances lowered it, and r²SCAN+rVV10 relaxed it to zero stress. Plain r²SCAN then relaxed its atoms once more. Each site is a random La atom of a cell. The film only relaxes about the defect, and isn't melted or annealed with it, so an impurity that was there during growth may be bonded otherwise. Our plane-wave PAW DFT code relaxed each charge at fixed volume and spin, first in r²SCAN (500 eV) from distorted starts and from the neighbouring charges' structures, and then in HSE06 (450 eV) from the best of those, at Γ. Spin–orbit coupling and zero-point motion are left out. Charged cells have Kumagai and Oba's correction, and vertical levels that of Gake et al., both in our own code, with the film's dielectric constants from perturbation theory in r²SCAN, at Γ in one to three of its cells.", "known_error": "In our tests, mostly on vacancies, H and main-group guests in oxides and nitrides, a site's thermodynamic level in HSE06 moved by 0.05 eV in VASP at the same structures (root mean square), by 0.2 in a cell four times as large, and by 0.2 with 60% more starts, which moved a mean of six sites by 0.1. Most hardly moved, and a few by 1 eV or more. Those starts moved HSE06's vertical levels by 0.4 eV, and formation energies in both HSE06 and r²SCAN by 0.2, apart from two sites in Si₃N₄. Where we compared them, HSE06's gaps of such cells lay from about 1.5 eV under measured ones (SiO₂ and AlN) to about 1 over (Nb₂O₅), so whether a level near an edge is in a real film's gap isn't settled.", "check_against_measurements": "In HSE06, eleven vertical levels in amorphous oxides were 0.9 eV from measured absorption, photoemission and detrapping energies (root mean square), which misses our bar of 0.6, though an absorption also has the attraction that these leave out. The error in a change was 1.2 eV, against 2.1 for predicting none. HSE06's thermodynamic levels in two silicate glasses failed against redox potentials in melts: under 80% of pairs were in order, and changes were worse than predicting none. A melt compensates each charge and these cells don't, and the errors follow the defect's charge, by about 1 eV for each unit.", "definitions": "A level is the Fermi level at which two relaxed charges are equal in energy, whatever barrier lies between them. A vertical level keeps the atoms of its first charge, and has no attraction between electron and hole. Each method's edges are its own highest filled and lowest empty levels of the same cell with nothing added. They can be tail states, and they and the film's own traps can lie on the miscoordinated atoms that a fast quench leaves. U is the level at which a charge gains an electron less that at which it loses one. It is given only at sites where every carrier is on or beside the defect, and the spin on the V changes in both steps with no bond between anions made or broken, so its mean needn't be the difference of the mean levels. A carrier counts as spread if under about half of it lies in a sphere of 15 atoms' volume. So small a cell can't hold a shallow, hydrogen-like state. A state with no unpaired electron is spin-restricted. Each method has its own state of each charge, which is the lowest that it found, except that one with a spread carrier has to be 0.7 eV lower to count, and one with a carrier trapped elsewhere 0.5 eV. Charges that weren't tried can be lower, as the film itself can trap further carriers. A bond is any contact within 0.45 Å of the covalent radii's sum that no third atom bridges at over 80°. Formation energies have the Fermi level at the method's own valence edge, and exchange atoms with bcc V and double hcp La. They leave out what the glass itself gained, where undoing the defect shows a gain. If the V held all the change, its formal valence would be the charge plus 3. An atom's spin or share is that in its Voronoi cell.", "charges_tried": ["+2", "+1", "0", "−1"], "site": "3 of 6", "place_angstrom": [0.97, 10.53, 6.26], "bonds_of_the_La_that_was_there_in_r2scan": "O at 2.27, O at 2.37, O at 2.44, O at 2.46, O at 2.53, O at 2.75 Å", "the_host_cells_atoms_by_number_of_bonds_in_r2scan": {"La": {"6": 5, "7": 5, "8": 8, "9": 2}, "O": {"2": 6, "3": 41, "4": 23}, "Si": {"4": 20}}, "structure_before_relaxing_made_from_the_r2scan_host": {"lattice_angstrom": [[11.81, 0.289, 0.08], [0.31, 12.136, 0.123], [0.08, 0.119, 11.095]], "positions_angstrom": {"La1": [2.9, 0.61, 9.01], "La2": [9.07, 11.28, 7.89], "La3": [2.31, 6.81, 6.13], "La4": [4.66, 9.2, 4.37], "La5": [11.25, 7.56, 8.66], "La6": [0.6, 5.82, 1.47], "La7": [6.81, 10.69, 10.8], "La8": [9.57, 10.45, 2.65], "La9": [7.9, 5.48, 3.85], "La10": [8.56, 6.99, 11.6], "La11": [9.14, 1.71, 4.58], "La12": [5.06, 5.18, 8.79], "La13": [9.19, 1.2, 11.03], "La14": [0.87, 11.96, 1.95], "La15": [0.75, 3.51, 7.18], "La16": [2.43, 9.13, 9.3], "La17": [5.68, 0.38, 2.59], "La18": [8.43, 3.97, 7.58], "La19": [3.41, 3.12, 1.04], "O20": [3.61, 7.03, 4.22], "O21": [7.1, 0.71, 9.63], "O22": [8.94, 7.86, 9.38], "O23": [3.94, 8.6, 0.26], "O24": [1.64, 11.87, 4.22], "O25": [6.65, 7.6, 4.76], "O26": [5.0, 1.09, 6.69], "O27": [6.82, 0.6, 4.6], "O28": [8.92, 9.14, 4.76], "O29": [3.34, 6.92, 8.65], "O30": [2.51, 10.79, 0.04], "O31": [4.67, 9.29, 6.69], "O32": [6.91, 8.97, 8.21], "O33": [2.03, 9.01, 4.79], "O34": [6.86, 9.89, 3.4], "O35": [3.17, 5.23, 2.19], "O36": [11.98, 10.16, 3.12], "O37": [2.94, 4.69, 10.07], "O38": [4.77, 1.83, 10.42], "O39": [10.56, 5.8, 10.9], "O40": [9.24, 3.58, 9.91], "O41": [4.37, 11.6, 4.32], "O42": [10.91, 11.25, 0.69], "O43": [5.34, 5.19, 3.84], "O44": [10.7, 5.78, 3.21], "O45": [1.29, 7.5, 2.7], "O46": [10.44, 9.49, 6.88], "O47": [10.03, 0.85, 8.82], "O48": [5.5, 2.84, 2.14], "O49": [9.65, 4.89, 5.37], "O50": [5.05, 7.22, 2.17], "O51": [1.03, 3.55, 1.19], "O52": [6.73, 11.1, 6.85], "O53": [10.39, 2.67, 6.82], "O54": [5.1, 10.7, 8.98], "O55": [7.32, 4.92, 1.54], "O56": [7.09, 2.51, 0.25], "O57": [8.72, 7.52, 6.82], "O58": [2.34, 10.97, 8.01], "O59": [1.3, 5.56, 8.09], "O60": [6.45, 3.23, 8.85], "O61": [10.83, 12.27, 6.54], "O62": [1.3, 6.91, 10.31], "O63": [0.58, 4.98, 5.29], "O64": [9.18, 10.7, 10.1], "O65": [11.88, 3.7, 9.9], "O66": [11.14, 1.9, 0.81], "O67": [4.91, 10.83, 1.3], "O68": [2.7, 1.45, 5.34], "O69": [0.65, 1.19, 7.76], "O70": [4.4, 5.44, 6.44], "O71": [7.17, 6.17, 8.38], "O72": [11.66, 9.65, 9.78], "O73": [9.96, 8.83, 0.77], "O74": [7.87, 11.76, 1.43], "O75": [10.86, 7.32, 5.41], "O76": [6.65, 8.42, 11.42], "O77": [1.23, 8.38, 7.42], "O78": [2.95, 1.18, 2.58], "O79": [3.14, 2.72, 7.54], "O80": [4.57, 3.16, 5.2], "O81": [2.78, 9.71, 2.43], "O82": [7.78, 1.22, 6.79], "O83": [5.24, 6.3, 10.8], "O84": [10.06, 0.36, 3.17], "O85": [8.05, 2.83, 2.81], "O86": [6.83, 4.41, 5.77], "O87": [8.32, 7.65, 2.77], "O88": [1.84, 1.67, 10.84], "O89": [10.46, 5.19, 8.32], "Si90": [5.71, 10.0, 7.66], "Si91": [2.77, 0.45, 4.03], "Si92": [7.58, 8.55, 3.9], "Si93": [3.86, 2.16, 6.22], "Si94": [6.98, 3.34, 1.68], "Si95": [10.54, 10.11, 10.84], "Si96": [2.23, 5.96, 9.38], "Si97": [3.55, 10.04, 1.01], "Si98": [6.31, 2.08, 9.98], "Si99": [10.89, 1.29, 7.54], "Si100": [7.85, 7.6, 8.21], "Si101": [5.18, 7.51, 0.56], "Si102": [0.5, 2.51, 0.08], "Si103": [10.47, 4.58, 9.84], "Si104": [1.49, 8.96, 3.25], "Si105": [4.2, 6.11, 3.05], "Si106": [10.94, 5.74, 4.8], "Si107": [9.76, 8.39, 5.94], "Si108": [5.27, 4.61, 5.38], "Si109": [6.45, 0.54, 6.17], "V110": [0.97, 10.53, 6.26]}}, "gap_in_hse06_ev": 5.94, "gap_in_r2scan_ev": 4.68, "levels": [{"charges": "+2/+1", "above_valence_edge_in_hse06_ev": 2.12, "below_conduction_edge_in_hse06_ev": 3.82, "above_valence_edge_in_r2scan_ev": 1.81}, {"charges": "+1/0", "above_valence_edge_in_hse06_ev": 3.2, "below_conduction_edge_in_hse06_ev": 2.74, "above_valence_edge_in_r2scan_ev": 2.77}, {"charges": "0/−1", "above_valence_edge_in_hse06_ev": 4.48, "below_conduction_edge_in_hse06_ev": 1.46, "above_valence_edge_in_r2scan_ev": 3.77}], "vertical_levels": [{"from_charge": "+2", "to_charge": "+1", "above_valence_edge_in_hse06_ev": 3.65, "below_conduction_edge_in_hse06_ev": 2.28}, {"from_charge": "+1", "to_charge": "+2", "above_valence_edge_in_hse06_ev": 0.59, "below_conduction_edge_in_hse06_ev": 5.35}, {"from_charge": "+1", "to_charge": "0", "above_valence_edge_in_hse06_ev": 5.02, "below_conduction_edge_in_hse06_ev": 0.91}, {"from_charge": "0", "to_charge": "+1", "above_valence_edge_in_hse06_ev": 1.45, "below_conduction_edge_in_hse06_ev": 4.49}, {"from_charge": "0", "to_charge": "−1", "above_valence_edge_in_hse06_ev": 6.1, "below_conduction_edge_in_hse06_ev": -0.16, "notes_on_hse06": ["Here it lies within the conduction band."]}, {"from_charge": "−1", "to_charge": "0", "above_valence_edge_in_hse06_ev": 2.72, "below_conduction_edge_in_hse06_ev": 3.22}], "u_by_charge_in_hse06_ev": {"+1": 1.08, "0": 1.28}, "states_in_hse06": [{"charge": "+2", "unpaired_electrons": 0, "lowest_of_the_charges_tried_at_fermi_levels": "below 2.12 eV", "formation_energy_in_r2scan_ev": -0.39, "correction_included_in_hse06_ev": 0.11, "bonds_of_the_added_V": "O at 1.61, O at 1.73, O at 1.84, O at 1.97, O at 1.99 Å", "unpaired_electrons_tried_in_either_method": [0], "starts": {"HSE06": 2, "r²SCAN": 9}, "largest_force_ev_per_angstrom": 0.041, "relaxed_positions_of_atoms_that_moved_over_0.15_angstrom": {"La1": [3.23, 0.77, 9.29], "La2": [9.57, 11.19, 7.79], "La3": [1.87, 6.86, 5.69], "La5": [11.01, 7.49, 8.86], "La9": [7.7, 5.45, 3.97], "La10": [8.42, 6.9, 11.64], "La11": [9.42, 1.96, 4.6], "La12": [4.85, 5.11, 8.68], "La13": [9.27, 1.17, 10.87], "La14": [0.8, 12.08, 2.11], "La15": [1.14, 3.54, 7.39], "La16": [2.29, 9.24, 9.22], "La17": [5.95, 0.24, 2.65], "La18": [8.28, 4.03, 7.67], "La19": [3.34, 3.04, 1.45], "O21": [7.01, 0.79, 9.79], "O22": [8.79, 7.75, 9.41], "O23": [3.84, 8.6, 0.12], "O24": [1.74, 11.63, 4.65], "O26": [5.4, 1.13, 6.54], "O27": [7.23, 0.42, 4.59], "O28": [8.97, 8.97, 4.78], "O29": [3.19, 7.2, 8.54], "O30": [2.6, 10.82, -0.12], "O31": [4.95, 9.63, 6.51], "O33": [2.08, 9.22, 4.81], "O34": [7.01, 9.87, 3.33], "O35": [2.99, 5.28, 2.29], "O37": [2.62, 4.69, 9.39], "O38": [4.77, 2.05, 10.64], "O41": [4.44, 11.65, 4.14], "O43": [5.18, 5.22, 3.85], "O44": [10.75, 5.57, 3.25], "O45": [1.16, 7.49, 3.13], "O46": [10.27, 9.09, 7.06], "O47": [10.39, 0.76, 8.71], "O48": [5.52, 2.69, 2.27], "O49": [9.56, 4.52, 5.33], "O50": [4.92, 7.19, 2.05], "O51": [1.02, 3.71, 1.13], "O52": [7.14, 11.18, 7.03], "O53": [11.14, 2.31, 6.64], "O54": [5.21, 10.86, 8.92], "O55": [7.16, 4.92, 1.66], "O56": [7.2, 2.51, 0.42], "O57": [8.46, 7.28, 6.8], "O58": [2.61, 11.0, 7.27], "O59": [1.04, 5.98, 7.83], "O60": [6.45, 3.33, 9.03], "O61": [11.86, 11.79, 6.86], "O63": [0.52, 4.76, 5.35], "O68": [2.88, 1.29, 5.56], "O69": [1.15, 1.19, 8.21], "O70": [3.88, 5.37, 6.32], "O71": [6.98, 6.12, 8.5], "O74": [8.01, 11.68, 1.4], "O75": [10.69, 7.0, 5.5], "O76": [6.51, 8.26, 11.26], "O77": [1.15, 8.99, 7.04], "O78": [2.48, 1.21, 2.85], "O79": [3.55, 2.63, 7.65], "O82": [8.16, 1.34, 6.73], "O83": [4.84, 6.19, 10.73], "O84": [10.24, 0.43, 3.24], "O85": [8.01, 2.97, 3.03], "O86": [6.5, 4.63, 5.99], "O88": [1.97, 1.81, 10.99], "Si90": [5.91, 10.16, 7.64], "Si91": [2.77, 0.37, 4.22], "Si93": [4.11, 2.06, 6.25], "Si94": [6.95, 3.32, 1.84], "Si96": [2.07, 6.17, 9.11], "Si98": [6.33, 2.2, 10.19], "Si99": [11.55, 1.1, 7.63], "Si100": [7.69, 7.53, 8.24], "Si101": [5.0, 7.42, 0.42], "Si106": [10.86, 5.44, 4.85], "Si107": [9.61, 8.11, 6.0], "Si108": [4.99, 4.67, 5.4], "Si109": [6.86, 0.54, 6.16], "V110": [1.49, 10.49, 6.24]}}, {"charge": "+1", "unpaired_electrons": 1, "carriers": "on or beside the defect", "lowest_of_the_charges_tried_at_fermi_levels": "above 2.12 eV and below 3.20 eV", "formation_energy_in_r2scan_ev": 1.41, "correction_included_in_hse06_ev": -0.05, "bonds_of_the_added_V": "O at 1.64, O at 1.95, O at 1.97, O at 2.01, O at 2.04 Å", "atoms_with_most_spin": [{"atom": "V110", "spin": 0.99}], "unpaired_electrons_tried_in_either_method": [1], "starts": {"HSE06": 1, "r²SCAN": 12}, "largest_force_ev_per_angstrom": 0.019, "relaxed_positions_of_atoms_that_moved_over_0.15_angstrom": {"La1": [3.16, 0.69, 9.2], "La2": [9.48, 11.16, 7.81], "La3": [2.16, 6.84, 6.02], "La11": [9.34, 1.91, 4.61], "La13": [9.3, 1.15, 10.88], "La14": [0.81, 12.06, 2.19], "La15": [0.98, 3.4, 7.28], "La16": [2.29, 9.16, 9.24], "La17": [5.85, 0.3, 2.64], "La19": [3.37, 3.12, 1.21], "O24": [1.74, 11.64, 4.65], "O26": [5.32, 1.13, 6.64], "O27": [7.09, 0.49, 4.6], "O28": [8.99, 8.93, 4.68], "O29": [3.25, 7.05, 8.62], "O30": [2.59, 10.83, -0.12], "O31": [4.91, 9.48, 6.54], "O34": [7.0, 9.85, 3.3], "O38": [4.81, 1.95, 10.52], "O44": [10.76, 5.62, 3.27], "O45": [1.24, 7.53, 2.85], "O46": [10.25, 9.14, 6.99], "O47": [10.32, 0.74, 8.72], "O49": [9.67, 4.51, 5.32], "O52": [7.04, 11.14, 6.97], "O53": [11.01, 2.22, 6.61], "O54": [5.19, 10.79, 8.91], "O57": [8.47, 7.29, 6.72], "O58": [2.53, 10.88, 7.4], "O61": [11.73, 11.69, 6.88], "O63": [0.59, 4.8, 5.37], "O68": [2.87, 1.36, 5.51], "O69": [1.06, 1.13, 8.15], "O70": [4.23, 5.47, 6.43], "O71": [7.11, 6.1, 8.51], "O75": [10.73, 7.01, 5.54], "O77": [1.21, 8.66, 7.24], "O78": [2.56, 1.14, 2.8], "O79": [3.43, 2.67, 7.64], "O82": [8.09, 1.28, 6.74], "O84": [10.2, 0.44, 3.25], "O85": [8.02, 2.94, 2.95], "O86": [6.74, 4.55, 5.87], "O87": [8.3, 7.48, 2.69], "O88": [2.0, 1.81, 10.89], "Si90": [5.88, 10.08, 7.63], "Si91": [2.77, 0.36, 4.22], "Si93": [4.07, 2.11, 6.27], "Si99": [11.46, 0.99, 7.59], "Si106": [10.93, 5.47, 4.86], "Si107": [9.63, 8.12, 5.94], "Si109": [6.76, 0.53, 6.17], "V110": [1.49, 10.38, 6.24]}}, {"charge": "0", "unpaired_electrons": 2, "carriers": "on or beside the defect", "lowest_of_the_charges_tried_at_fermi_levels": "above 3.20 eV and below 4.48 eV", "formation_energy_in_r2scan_ev": 4.19, "bonds_of_the_added_V": "O at 1.84, O at 1.94, O at 1.96, O at 1.98 Å", "atoms_with_most_spin": [{"atom": "V110", "spin": 1.84}], "other_minima": [{"uncorrected_energy_over_this_in_hse06_ev": 0.11, "unpaired_electrons": 2}], "unpaired_electrons_tried_in_either_method": [0, 2], "starts": {"HSE06": 3, "r²SCAN": 14}, "largest_force_ev_per_angstrom": 0.03, "relaxed_positions_of_atoms_that_moved_over_0.15_angstrom": {"La2": [9.36, 11.17, 7.8], "La3": [1.97, 6.84, 5.84], "La6": [0.62, 5.9, 1.66], "La9": [7.73, 5.42, 3.89], "La11": [9.34, 1.89, 4.48], "La15": [0.95, 3.42, 7.29], "La16": [2.29, 9.07, 9.43], "La18": [8.4, 3.8, 7.58], "O20": [3.62, 7.21, 4.28], "O24": [1.72, 12.02, 3.89], "O26": [5.26, 1.1, 6.52], "O27": [7.04, 0.53, 4.48], "O28": [9.02, 8.93, 4.68], "O29": [3.32, 7.0, 8.79], "O31": [4.88, 9.53, 6.6], "O33": [1.9, 9.31, 4.97], "O34": [7.03, 9.81, 3.3], "O35": [3.04, 5.39, 2.3], "O36": [11.98, 10.16, 2.94], "O37": [2.91, 4.62, 9.9], "O40": [9.27, 3.47, 9.81], "O41": [4.44, 11.63, 4.17], "O43": [5.21, 5.24, 3.9], "O44": [10.74, 5.61, 3.25], "O45": [1.13, 7.46, 3.31], "O46": [10.31, 9.19, 6.96], "O47": [10.18, 0.77, 8.72], "O49": [9.58, 4.55, 5.3], "O52": [7.02, 11.17, 6.87], "O53": [10.83, 2.3, 6.64], "O54": [5.26, 10.87, 8.94], "O57": [8.51, 7.35, 6.76], "O61": [11.61, 11.77, 6.85], "O63": [0.52, 4.75, 5.33], "O68": [2.8, 1.32, 5.37], "O69": [0.91, 1.2, 8.13], "O70": [4.08, 5.44, 6.42], "O71": [7.1, 6.21, 8.57], "O72": [11.6, 9.52, 9.9], "O73": [9.76, 8.89, 0.83], "O75": [10.75, 7.01, 5.56], "O76": [6.56, 8.34, 11.3], "O78": [3.25, 1.41, 2.61], "O79": [3.31, 2.52, 7.58], "O81": [2.79, 9.52, 2.5], "O82": [8.02, 1.32, 6.64], "O83": [5.08, 6.16, 10.89], "O86": [6.63, 4.55, 5.95], "O87": [8.3, 7.42, 2.74], "Si90": [5.89, 10.14, 7.63], "Si91": [2.86, 0.52, 3.92], "Si92": [7.64, 8.43, 3.81], "Si93": [3.97, 2.05, 6.2], "Si99": [11.31, 1.05, 7.58], "Si104": [1.42, 9.04, 3.42], "Si105": [4.13, 6.23, 3.11], "Si106": [10.87, 5.47, 4.85], "Si107": [9.66, 8.15, 5.95], "Si108": [5.09, 4.66, 5.45], "Si109": [6.71, 0.56, 6.06], "V110": [1.28, 10.22, 6.62]}}, {"charge": "−1", "unpaired_electrons": 3, "carriers": "on or beside the defect", "lowest_of_the_charges_tried_at_fermi_levels": "above 4.48 eV", "formation_energy_in_r2scan_ev": 7.96, "correction_included_in_hse06_ev": 0.27, "bonds_of_the_added_V": "O at 2.09, O at 2.12, O at 2.19, O at 2.27, O at 2.32 Å", "atoms_with_most_spin": [{"atom": "V110", "spin": 2.76}], "unpaired_electrons_tried_in_either_method": [1, 3], "starts": {"HSE06": 1, "r²SCAN": 17}, "largest_force_ev_per_angstrom": 0.032, "relaxed_positions_of_atoms_that_moved_over_0.15_angstrom": {"La2": [9.39, 11.18, 7.82], "La11": [9.27, 1.83, 4.58], "La16": [2.31, 9.22, 9.21], "O24": [1.68, 11.76, 4.38], "O26": [5.21, 1.09, 6.62], "O27": [7.0, 0.51, 4.57], "O28": [8.93, 8.99, 4.7], "O31": [4.79, 9.41, 6.6], "O46": [10.23, 9.18, 6.97], "O49": [9.68, 4.59, 5.26], "O52": [6.94, 11.09, 6.9], "O53": [10.63, 2.45, 6.75], "O57": [8.51, 7.28, 6.7], "O61": [11.39, 11.96, 6.78], "O69": [0.82, 1.31, 8.05], "O73": [9.81, 8.87, 0.8], "O75": [10.73, 7.09, 5.43], "O78": [2.8, 1.15, 2.65], "O79": [3.3, 2.68, 7.56], "O82": [7.98, 1.22, 6.74], "Si99": [11.19, 1.14, 7.6], "Si106": [10.94, 5.55, 4.78], "Si107": [9.62, 8.16, 5.92], "Si109": [6.65, 0.5, 6.15], "V110": [1.32, 10.43, 6.19]}}]}